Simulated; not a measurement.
{"formula": "CuFe2H2As2O10", "space_group": "P-1", "property": "relaxed structure and formation energy", "method": {"name": "r²SCAN+U (U = 3 eV on Cu and 2.5 eV on Fe)", "program": "dft", "known_error": "On oxides, oxysalts and halides of mono- and divalent Cu in our tests, each left out of the fit of its elements' energies, it missed measured formation enthalpies by 0.02 eV per atom on average. Its competing phases and elements may have used any of our builds. Put on one zero, their energies agreed within 0.13 meV per atom in nine of ten, but about one magnetic run in fifty ended in another state."}, "notes": ["A learned potential took the relaxation's first steps, and DFT finished it. No distortion of lower symmetry was looked for, except any that an order of spins or orbitals brings, so the crystal may be unstable against one.", "The hull is built from a list of measured and predicted phases of these elements, in the same method. Most of those were relaxed by a learned potential and then loosely by DFT, which in a few left the potential's cell as it was.", "The energies of the metals with a U, and of O₂, F₂ and Cl₂, each have a shift that is fitted to measured formation enthalpies.", "A label such as O1 counts that element's sites, in the structure's order.", "A crystal with this formula and space group has been made, but this one began from another, predicted structure, and needn't have the same arrangement of atoms.", "The relaxed crystal is itself among the listed phases, one from the Materials Project.", "Its gap is called direct or indirect in the zone of the magnetic cell, which is twice as large as the crystal's primitive cell and folds its bands.", "In our tests on ten oxides and oxychlorides of divalent Cu, the gap in r²SCAN with a U missed measured ones by 0.4 eV on average, and was from 1.0 too narrow to 0.4 too wide.", "r²SCAN+U can choose the wrong magnetic order, or give one to a crystal that really has none.", "Where Cu is beyond divalent, the gap and the moments can be false: r²SCAN with a U gave both to LaCuO₃, whose films are paramagnetic metals (Wang et al., arXiv:2504.07369, 2025)."], "caution": "Some of these results are doubtful; see the notes after them.", "values": {"formation_energy_eV_per_atom": -1.329, "energy_above_hull_meV_per_atom": 86, "band_gap_eV": 2.24, "gap_is_direct": false, "least_direct_gap_eV": 2.28, "density_g_per_cm3": 4.31, "volume_Å3_per_atom": 11.04, "magnetic_order": "antiferromagnetic", "kind_of_order_is_decided_in_this_method": true, "net_moment_μB_per_formula_unit": 0.0, "dimensions_of_bonding": 3, "is_polar": false, "nearest_neighbours_Å": {"H–O": 0.99, "As–O": 1.66, "Cu–O": 1.9, "Fe–O": 1.91}, "neighbours": {"Cu": "6 O (2 at 1.90, 2 at 2.02 and 2 at 2.41 Å) [CuO₆ octahedron, uneven bonds, angles 79 to 101°]", "Fe": "6 O at 1.91 to 2.26 Å [FeO₆ octahedron, uneven bonds, angles 80 to 105°]", "H": "1 O at 0.99 Å, facing 1 O at 1.87 Å (O–H···O 151°)", "As": "4 O at 1.66 to 1.77 Å [AsO₄ tetrahedron, angles 105 to 115°]", "O1": "1 As at 1.69 Å, 1 Cu at 2.02 Å and 1 Fe at 2.11 Å", "O2": "1 Cu at 1.90 Å and 2 Fe at 1.91 and 1.94 Å", "O3": "1 As at 1.68 Å and 1 Fe at 2.04 Å (As–O–Fe 137°)", "O4": "1 H at 0.99 Å, 1 As at 1.77 Å and 1 Fe at 2.26 Å (As–O–Fe 138°)", "O5": "1 As at 1.66 Å, 1 Fe at 2.02 Å (As–O–Fe 143°) and 1 Cu at 2.41 Å"}, "shortest_distances_of_other_pairs_Å": {"Fe–Fe": 2.86, "Cu–Fe": 3.0}, "lowest_mixture_of_other_formulas": [{"formula": "FeAsO4·2H2O", "space_group": "Pbca", "share_of_atoms": 0.353, "formation_energy_eV_per_atom": -1.339}, {"formula": "Fe4O3(AsO4)2", "space_group": "P-1", "share_of_atoms": 0.333, "formation_energy_eV_per_atom": -1.589, "structure_is_from": "the Materials Project"}, {"formula": "Cu3(AsO4)2", "space_group": "P2_1/c", "share_of_atoms": 0.255, "formation_energy_eV_per_atom": -1.177, "structure_is_from": "the Materials Project"}, {"formula": "FeAsO4", "space_group": "P2_1/c", "share_of_atoms": 0.059, "formation_energy_eV_per_atom": -1.54, "structure_is_from": "the Materials Project"}], "energy_above_that_mixture_meV_per_atom": 64}, "structure": {"cell": {"a": 5.1, "b": 5.318, "c": 7.73, "alpha": 104.01, "beta": 105.86, "gamma": 101.38}, "sites": [["Cu", "1a", 0, 0, 0], ["Fe", "2i", 0.1845, 0.5988, 0.1932], ["H", "2i", 0.2392, 0.3494, 0.6295], ["As", "2i", 0.2927, 0.7916, 0.6741], ["O", "2i", 0.0287, 0.7534, 0.7661], ["O", "2i", 0.14, 0.3303, 0.9583], ["O", "2i", 0.1572, 0.7855, 0.4493], ["O", "2i", 0.4132, 0.5001, 0.6709], ["O", "2i", 0.4312, 0.9447, 0.1919]], "relaxed_in": "r²SCAN+U (U = 3 eV on Cu and 2.5 eV on Fe)", "before_relaxation": {"source": "a calculated one from the Alexandria database", "space_group": "P-1", "cell": {"a": 5.175, "b": 5.381, "c": 7.878, "alpha": 103.35, "beta": 106.21, "gamma": 101.67}, "sites": [["Cu", "1a", 0, 0, 0], ["Fe", "2i", 0.1842, 0.5928, 0.1947], ["H", "2i", 0.2373, 0.3536, 0.6297], ["As", "2i", 0.2899, 0.7931, 0.6719], ["O", "2i", 0.0303, 0.7561, 0.7693], ["O", "2i", 0.1389, 0.3311, 0.9594], ["O", "2i", 0.1426, 0.7779, 0.4453], ["O", "2i", 0.415, 0.5024, 0.6718], ["O", "2i", 0.4328, 0.9394, 0.1984]]}}, "notes_on_the_results": {"notes": ["Through its 6 O, Cu shares edges with 4 Fe, and corners with 4 As. Through its 6 O, Fe shares edges with 2 Cu and 1 Fe, and corners with 4 As. Through its 4 O, As shares corners with 2 Cu and 4 Fe.", "The formation energy is relative to Cu's fitted energy, Fe's fitted energy, H₂ molecules, black As (not its usual form) and O₂'s fitted energy.", "The crystal lies 86 meV per atom above another structure of this formula, one from our own calculations in space group P-1 too but with its atoms arranged differently. That structure has a formation energy of −1.415 eV per atom and 10.9 Å³ per atom, and is listed with 17 atoms in its primitive cell. On its own mesh of k-points, that structure's gap is 2.6 eV in r²SCAN+U (a full calculation may find another magnetic order, and a gap that differs by about 1 eV).", "Occupations of the d shells' natural orbitals, out of 1 for each spin, with U = 3 eV on Cu and 2.5 eV on Fe: Cu, majority 1.00, 0.99 × 3, 0.98 and minority 1.00 × 3, 0.99, 0.32; Fe, majority 1.00 × 3, 0.99 × 2 and minority 0.31, 0.20, 0.11, 0.10, 0.08.", "The electrons with a U may settle in several states, and this is the lowest that a search found in this cell."]}, "run_times": {"relaxation_and_ground_state": ["The learned potential PET-OMat, first guess at the structure, which DFT may not use (17 atoms): 13 s on 4 vCPUs (AMD EPYC).", "r²SCAN+U single point, 30 runs (spin-polarised): from 6 s (17 atoms, 48 k-points, light settings) to 2.1 min (34 atoms, 144 k-points) on 16 vCPUs, summing to 12 min.", "r²SCAN+U single point, 4 runs (17 atoms, 40 k-points, light settings): from 13 s to 39 s (spin-polarised) on 4 vCPUs (Intel Xeon), summing to 1.8 min.", "r²SCAN+U search for the lowest filling of the orbitals, 2 runs (spin-polarised, light settings): 24 s (34 atoms, 8 k-points) and 47 s (17 atoms, 18 k-points) on 4 vCPUs (Intel Xeon).", "r²SCAN+U relaxation, 4 runs (spin-polarised): from 25 s (17 atoms, 60 k-points, 8 steps) to 46 s (34 atoms, 30 k-points, 7 steps) on 16 vCPUs (Intel Xeon), summing to 2.5 min.", "r²SCAN+U single point (17 atoms, 60 k-points, spin-polarised): 4.5 min on 16 vCPUs (Intel Xeon).", "r²SCAN+U single point with band energies, 2 runs (34 atoms, 144 k-points, spin-polarised): 41 s (bands at 98 k-points) and 2.5 min (bands at 113 k-points) on 16 vCPUs.", "Together these used 6.1 vCPU-hours."]}}